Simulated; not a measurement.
{"subject": "Diffusion of one Bi adatom at a close-packed step of Ir(100)", "series": ["Adatoms at a close-packed step of Ir(100), in which the adatom changes", "Bi adatoms at a close-packed step of metals' fcc (100) faces, in which the substrate's metal changes"], "substrate": "The cell has Ir₈₀ and one adatom, in 10.84 × 12.42 Å at 84°, and is 23.5 Å high. It was cut from the fcc crystal (a = 3.834 Å in r²SCAN+rVV10), with close-packed rows along x, and its lowest 40 atoms are held. The slab is the vicinal (9 1 1) face, whose straight steps have no kinks and lie only four or five rows apart. The clean slab was relaxed in each semilocal method, also from one random shake, which found nothing lower by over 0.02 eV. No other reconstruction was tried, whatever the real face does.", "method": {"r²SCAN+rVV10": "Plane-wave PAW in the DFT code, with a cutoff of 570 eV (the middle of a smooth one), 3 × 3 k-points centred on Γ, Gaussian smearing of 0.15 eV extrapolated to zero, and a dipole correction. Sites and saddles were run without spin, unless a test of each found a lower magnetic state. Each site and saddle is converged to 0.03 eV/Å on DFT's own forces, and each saddle's DFT curvature along its path is negative or nearly zero, unless a doubt says otherwise. Forces had an SCF tolerance of 1e-6 eV an atom, which is looser than the default. Each energy had the default, and the program's search for lower electronic states.", "PBEsol": "Converged in the same way at its own lattice constant (-0.1%), with a cutoff of 420 eV. Its points began at r²SCAN+rVV10's, and it had no search of its own for other sites or paths.", "RPBE": "Converged in the same way at its own lattice constant (+1.4%), with a cutoff of 420 eV. Its points began at r²SCAN+rVV10's, and it had no search of its own for other sites or paths.", "search": "The learned potential PET-MAD-S v1.6.0, corrected to this case's 29 r²SCAN+rVV10 points, proposed the structures. From 25 unlike places it found 5 sites and traced 7 paths between sites, and 3 exchanges with one surface atom, of which DFT followed the lowest if it came within about 0.6 eV of the hops. Every energy here is DFT's, but which sites a saddle joins, and the stability of each point in other directions, rest on that corrected potential. An exchange that DFT didn't follow can still end far below the adatom's lowest site.", "left_out": "The energies have no zero-point or thermal part, and no spin–orbit coupling. The cell is neutral, and the surface has no defects but those named."}, "known_errors": ["Against 5 measured barriers along steps, r²SCAN+rVV10's median error is 35% (0.27 eV), and against 10 measured Ehrlich–Schwoebel barriers it is 0.15 eV (120% of their mean size), with 0.68 eV the worst. PBEsol's are 39% and 136%, and RPBE's 30% and 98%. Always guessing the median measured value would err by 18% and 0.05 eV (44%), so both miss our marks. It was noticed afterwards that one measured descent probably counts from a trap at the step's brink. Counted so, r²SCAN+rVV10's median error falls to 0.10 eV (85%), which still misses. Real steps have kinks, at which descent can be easier. On flat faces, mostly of metals, r²SCAN+rVV10's barriers have a median error of 26% against 87 measurements, which misses our mark of 20%.", "Against 26 measured adsorption energies of metal atoms, nearly all on metals, r²SCAN+rVV10's median error is 26% (0.53 eV; always guessing the measured median gives 15%), and it binds too strongly in 21. That misses our mark of 10%.", "A harder search from other starts, begun on another potential, was made for 7 random cases of this sort (1 slower one had not ended, and may do worse). It changed none of 27 barriers by over 0.03 eV, and 1 more had a value in only one of the searches. Rearranged structures are only met by chance, and it met one over 0.1 eV below the usual search's lowest in none of those cases.", "In 4 random cases at steps, one more layer with a finer k-mesh and more vacuum changed barriers by a mean of 0.02 eV (4% of their mean size) and at most 0.05 eV, and adsorption energies by a mean of 0.01 eV (1% or less of their mean size) and at most 0.01 eV. It changed one case's Ehrlich–Schwoebel barriers by more, from +0.09 to -0.06 eV by a hop, and from -0.07 to -0.16 by exchange. Wider terraces weren't tried. "], "meanings": "An adsorption energy is from the clean slab and the free atom, and is negative where the atom binds. The terrace's hop runs along the step, between the first and second rows behind the edge's own. A barrier for descending counts from the lowest site at the brink, or from the terrace's if the brink has none. An Ehrlich–Schwoebel barrier is the descent's saddle less that of the terrace's hop. In an exchange the adatom takes the place of an atom of the edge, and pushes it out to the step's foot. Exchange on the terrace and along the foot isn't covered, though on some (100) faces it is the terrace's easier move.", "energies_eV": {"barrier for hopping on the terrace": {"r²SCAN+rVV10": 0.957, "PBEsol": 0.95, "RPBE": 0.843}, "barrier for hopping along the step's foot": {"r²SCAN+rVV10": 0.549, "PBEsol": 0.523, "RPBE": 0.479}, "barrier for descending by a hop": {"r²SCAN+rVV10": 1.282, "PBEsol": 1.27, "RPBE": 1.095}, "Ehrlich–Schwoebel barrier, by a hop": {"r²SCAN+rVV10": 0.326, "PBEsol": 0.294, "RPBE": 0.221}, "energy at the step's foot, from the terrace": {"r²SCAN+rVV10": 0.087, "PBEsol": 0.05, "RPBE": 0.141}, "adsorption energy at the step's foot": {"r²SCAN+rVV10": -5.392, "PBEsol": -5.618, "RPBE": -4.461}}, "agreement_between_methods": ["The barrier for hopping along the step's foot spans 0.070 eV among these 3 methods, or 14% of their mean size.", "The adsorption energy at the step's foot spans 1.157 eV among these 3 methods, or 22% of their mean size.", "They agree on the sign of each energy that more than one of them gives."], "rates_per_second": {"about": "At 25, 100, 250 and 400 °C, for crossing one copy of that saddle from the site that its barrier counts from, by transition-state theory with no tunnelling or recrossing. Every method takes r²SCAN+rVV10's prefactors, which treat the adatom alone, on a held slab, as a quantum harmonic oscillator. The prefactors haven't been checked against measurements, and an error of 0.1 eV in a barrier changes a rate 49-fold at 25 °C and 5.6-fold at 400 °C.", "hopping on the terrace": {"prefactor": "1.7e12, 1.7e12, 1.7e12, 1.7e12 (from vibrations of 2.1, 2.1 and 3.9 THz at the site, and 2.3 and 4.4 THz across the saddle)", "r²SCAN+rVV10": "1.2e-4, 2.1e-1, 1.1e3, 1.2e5", "PBEsol": "1.5e-4, 2.6e-1, 1.2e3, 1.3e5", "RPBE": "9.8e-3, 7.2e0, 1.3e4, 8.5e5", "fastest_over_slowest": "85, 35, 13, 7.1"}, "hopping along the step's foot": {"prefactor": "2.1e12, 2.1e12, 2.1e12, 2.1e12 (from vibrations of 1.9, 2.3 and 3.5 THz at the site, and 1.9 and 3.7 THz across the saddle)", "r²SCAN+rVV10": "1.1e3, 8.1e4, 1.1e7, 1.6e8", "PBEsol": "3.0e3, 1.8e5, 1.9e7, 2.5e8", "RPBE": "1.7e4, 7.1e5, 5.1e7, 5.4e8", "fastest_over_slowest": "15, 8.8, 4.7, 3.3"}, "descending by a hop": {"prefactor": "1.8e12, 1.8e12, 1.8e12, 1.8e12 (from vibrations of 2.1, 2.1 and 3.9 THz at the site, and 2.2 and 4.4 THz across the saddle)", "r²SCAN+rVV10": "3.8e-10, 8.7e-6, 8.0e-1, 4.5e2", "PBEsol": "6.1e-10, 1.3e-5, 1.0e0, 5.6e2", "RPBE": "5.6e-7, 2.9e-3, 5.1e1, 1.1e4", "fastest_over_slowest": "1.4e3, 3.4e2, 63, 25"}}, "sites_and_saddles_in_r²SCAN+rVV10": {"terrace site": {"nearest_neighbours_A": "2 Ir at 2.78, 2 Ir at 2.79", "distance_beyond_the_edge's_row_A": -4.03, "height_over_the_edge's_row_A": 2.09, "most_displaced_atom_of_the_slab": "Ir, by 0.05 Å", "adatom's_Bader_charge_e": 0.58, "adatom's_Hirshfeld_moment_muB": 0.0, "change_in_the_work_function_eV": -0.4, "atoms_around_the_adatom_A": "Bi 0.00 0.00 0.00; Ir 1.38 -1.06 -2.16; Ir -1.38 -1.06 -2.16; Ir -1.37 1.66 -1.76; Ir 1.37 1.66 -1.76; Ir 0.00 0.56 -3.78"}, "saddle on the terrace": {"energy_over_the_terrace_site_eV": 0.957, "nearest_neighbours_A": "1 Ir at 2.61, 1 Ir at 2.62", "distance_beyond_the_edge's_row_A": -4.01, "height_over_the_edge's_row_A": 2.3, "most_displaced_atom_of_the_slab": "Ir, by 0.06 Å", "adatom's_Bader_charge_e": 0.61, "adatom's_Hirshfeld_moment_muB": 0.0, "change_in_the_work_function_eV": -0.51, "adatom's_rough_share_of_the_motion_along_the_path": 0.97, "atoms_around_the_adatom_A": "Bi 0.00 0.00 0.00; Ir 0.00 1.71 -1.98; Ir 0.00 -1.07 -2.39; Ir -2.72 1.66 -1.99; Ir 2.72 1.66 -1.99; Ir -2.72 -1.02 -2.38; Ir 2.72 -1.02 -2.38"}, "site at the brink": {"energy_over_the_terrace_site_eV": 0.0, "nearest_neighbours_A": "2 Ir at 2.78, 2 Ir at 2.80", "distance_beyond_the_edge's_row_A": -1.3, "height_over_the_edge's_row_A": 2.05, "most_displaced_atom_of_the_slab": "Ir, by 0.04 Å", "adatom's_Bader_charge_e": 0.55, "adatom's_Hirshfeld_moment_muB": 0.0, "change_in_the_work_function_eV": -0.4, "atoms_around_the_adatom_A": "Bi 0.00 0.00 0.00; Ir -1.38 -1.09 -2.15; Ir 1.38 -1.09 -2.15; Ir -1.37 1.62 -1.82; Ir 1.37 1.62 -1.82; Ir 0.00 0.53 -3.80"}, "saddle of the descent by a hop": {"energy_over_the_terrace_site_eV": 1.283, "nearest_neighbours_A": "2 Ir at 2.60", "distance_beyond_the_edge's_row_A": 0.94, "height_over_the_edge's_row_A": 2.07, "most_displaced_atom_of_the_slab": "Ir, by 0.06 Å", "adatom's_Bader_charge_e": 0.53, "adatom's_Hirshfeld_moment_muB": 0.0, "change_in_the_work_function_eV": -0.53, "adatom's_rough_share_of_the_motion_along_the_path": 1.0, "atoms_around_the_adatom_A": "Bi 0.00 0.00 0.00; Ir 1.38 -0.58 -2.13; Ir -1.38 -0.58 -2.13; Ir 0.00 1.07 -3.66; Ir 1.36 -3.27 -2.54; Ir -1.36 -3.27 -2.54"}, "site at the step's foot": {"energy_over_the_terrace_site_eV": 0.087, "nearest_neighbours_A": "1 Ir at 2.79, 1 Ir at 2.80, 2 Ir at 2.88, 1 Ir at 2.92", "distance_beyond_the_edge's_row_A": 2.9, "height_over_the_edge's_row_A": 0.32, "most_displaced_atom_of_the_slab": "Ir, by 0.05 Å", "adatom's_Bader_charge_e": 0.64, "adatom's_Hirshfeld_moment_muB": 0.0, "change_in_the_work_function_eV": -0.31, "atoms_around_the_adatom_A": "Bi 0.00 0.00 0.00; Ir -1.37 1.52 -1.90; Ir 1.38 1.52 -1.90; Ir -1.39 -1.17 -2.23; Ir 1.39 -1.17 -2.23; Ir 0.00 -2.83 -0.72; Ir 0.00 0.46 -3.93; Ir -2.74 -2.83 -0.75; Ir 2.74 -2.83 -0.75"}, "saddle along the step's foot": {"energy_over_the_terrace_site_eV": 0.636, "nearest_neighbours_A": "1 Ir at 2.70, 1 Ir at 2.80, 1 Ir at 2.84, 1 Ir at 3.08", "distance_beyond_the_edge's_row_A": 2.56, "height_over_the_edge's_row_A": 0.61, "most_displaced_atom_of_the_slab": "Ir, by 0.12 Å", "adatom's_Bader_charge_e": 0.63, "adatom's_Hirshfeld_moment_muB": 0.0, "change_in_the_work_function_eV": -0.31, "adatom's_rough_share_of_the_motion_along_the_path": 0.96, "atoms_around_the_adatom_A": "Bi 0.00 0.00 0.00; Ir 0.34 -0.81 -2.56; Ir -1.06 -2.41 -0.96; Ir 0.32 1.87 -2.11; Ir 1.69 -2.39 -0.96; Ir -2.43 -0.76 -2.47; Ir -2.40 1.87 -2.15; Ir 3.06 -0.76 -2.46; Ir 3.05 1.88 -2.16"}}, "clean_surface": {"work_function_eV": {"r²SCAN+rVV10": 5.59, "PBEsol": 5.56, "RPBE": 5.28}}, "free_atom": {"moment_muB": {"r²SCAN+rVV10": 3.0, "PBEsol": 3.0, "RPBE": 3.0}}, "run_times": ["r²SCAN+rVV10 relaxation of a bulk metal in the DFT code (1 atoms): 12 s on 8 vCPUs (AMD EPYC).", "r²SCAN+rVV10 relaxation of a clean slab (80 atoms): 917 s on 16 vCPUs (AMD EPYC).", "search for sites and paths on the learned potential PET-MAD-S v1.6.0 (81 atoms): 426 s on 8 vCPUs (Intel Xeon).", "r²SCAN+rVV10 single points that steer the search in the DFT code, 3 runs (81 atoms): 19 to 32 s each on one H100.", "search for sites and paths on the learned potential PET-MAD-S v1.6.0, corrected to the DFT points so far, 3 runs (81 atoms): 197 to 403 s each on 8 vCPUs (AMD EPYC, Intel Xeon).", "r²SCAN+rVV10 points that settle a minimum, and its search for lower states, in the DFT code, 3 runs (81 atoms): 59 to 78 s each on one H100.", "r²SCAN+rVV10 points that settle a saddle, and its search for lower states, in the DFT code, 4 runs (81 atoms): 64 to 89 s each on one H100.", "r²SCAN+rVV10 single point of a clean slab, with the search for lower states, in the DFT code (80 atoms): 865 s on 16 vCPUs (AMD EPYC).", "r²SCAN+rVV10 states of a free atom in the DFT code (1 atoms): 66 s on 8 vCPUs (AMD EPYC).", "r²SCAN+rVV10 single points for the adatom's vibrations in the DFT code, 6 runs (81 atoms): 29 to 38 s each on one H100.", "PBEsol relaxation of a bulk metal in the DFT code (1 atoms): 8 s on 8 vCPUs (AMD EPYC).", "PBEsol relaxation of a clean slab, 2 runs (80 atoms): 46 to 311 s each on 16 vCPUs (AMD EPYC).", "PBEsol single point of a clean slab, with the search for lower states, in the DFT code (80 atoms): 323 s on 16 vCPUs (AMD EPYC).", "PBEsol states of a free atom in the DFT code (1 atoms): 13 s on 8 vCPUs (AMD EPYC).", "PBEsol points that settle a minimum, and its search for lower states, in the DFT code, 3 runs (81 atoms): 31 to 38 s each on one H100.", "PBEsol points that settle a saddle, and its search for lower states, in the DFT code, 4 runs (81 atoms): 33 to 44 s each on one H100.", "RPBE relaxation of a bulk metal in the DFT code (1 atoms): 9 s on 8 vCPUs (AMD EPYC).", "RPBE relaxation of a clean slab, 2 runs (80 atoms): 50 to 303 s each on 16 vCPUs (AMD EPYC).", "RPBE single point of a clean slab, with the search for lower states, in the DFT code (80 atoms): 371 s on 16 vCPUs (AMD EPYC).", "RPBE states of a free atom in the DFT code (1 atoms): 14 s on 8 vCPUs (AMD EPYC).", "RPBE points that settle a minimum, and its search for lower states, in the DFT code, 3 runs (81 atoms): 35 to 45 s each on one H100.", "RPBE points that settle a saddle, and its search for lower states, in the DFT code, 4 runs (81 atoms): 36 to 51 s each on one H100."]}